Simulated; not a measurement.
{"formula": "Sr2NiGa3", "space_group": "Pmm2", "property": "plasma frequency and Fermi velocity", "method": {"name": "r²SCAN", "program": "The DFT code and BoltzTraP2 26.3.1", "known_error": "In our tests on 28 metals, its plasma frequencies missed the measured ones by 13% in the median and were mostly too high, most of all in the magnets Fe and FeSn, at 1.7 and 2.6 times the measured."}, "notes": ["BoltzTraP2 interpolated the bands from 600 irreducible k-points. The sums over the Fermi surface are at 300 K, without spin–orbit coupling. The plasma frequency is Drude's, unscreened. All electrons are taken to have one mean free path λ, which isn't calculated. Correlations that make electrons heavier are left out."], "structure": {"cell": {"a": 4.268, "b": 4.668, "c": 7.334}, "sites": [["Sr", "1a", 0, 0, 0], ["Sr", "1c", 0.5, 0, 0.4898], ["Ni", "1b", 0, 0.5, 0.3223], ["Ga", "1b", 0, 0.5, 0.6468], ["Ga", "1d", 0.5, 0.5, 0.1732], ["Ga", "1d", 0.5, 0.5, 0.8253]], "relaxed_in": "r²SCAN", "starting_structure": "a calculated one from the Alexandria database"}, "values": {"plasma_frequency_eV": 4.06, "rms_fermi_velocity_1e5_m_per_s": 4.66, "resistivity_times_mean_free_path_1e-16_ohm_m2": 15.7, "lowest_plasma_frequency_eV": 2.89, "highest_plasma_frequency_eV": 4.58, "resistivity_times_mean_free_path_along_best_axis_1e-16_ohm_m2": 13.4, "resistivity_times_mean_free_path_along_worst_axis_1e-16_ohm_m2": 21.9}, "ground_state": {"method": "r²SCAN", "program": "dft", "energy_above_hull_meV_per_atom": 92, "magnetic_order": "none"}, "notes_on_the_results": {"notes": ["The plasma frequency is 4.58 eV along c, 4.49 along a and 2.89 along b, with a root mean square of 4.06. On their own k-mesh, these sums have 0.71 states per eV and atom at the Fermi level.", "The resistivity times λ is 13.4 × 10⁻¹⁶ Ω m² along c, 14.1 along a and 21.9 along b, with a harmonic mean of 15.7."]}, "run_times": {"this_property": ["r²SCAN single point with band energies (6 atoms, 300 k-points, bands at 105 k-points): 19 s on 4 vCPUs (AMD EPYC).", "r²SCAN single point with band energies, 4 runs (6 atoms, 300 k-points): from 9 s (bands at 234 k-points) to 20 s (bands at 320 k-points) on 16 vCPUs (AMD EPYC), summing to 56 s.", "BoltzTraP2, band interpolation and Boltzmann transport, 3 runs (6 atoms): from 4 s (6 bands, 105 irreducible k-points) to 6 s (7 bands, 600 irreducible k-points) on 4 vCPUs (Intel Xeon), summing to 15 s.", "Together these used 17 vCPU-minutes."]}}